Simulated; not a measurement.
{"formula": "NaI", "space_group": "Fm-3m", "property": "refractive index and optical absorption", "method": {"name": "r²SCAN with spin–orbit coupling, by independent particles, with the shift that would give HSE06's gap without the coupling, and without excitons, local fields or phonons", "program": "dft", "known_error": "In our tests it missed 15 measured gaps of compounds of Tl, Pb or Bi by 0.4 eV on average, mostly too low, and eight refractive indices were 4% too high."}, "notes": ["Each transition is smeared by 0.1 eV, which limits how well an onset is placed.", "The onsets rest on HSE06's gap, which is too narrow in such halides, and leave out excitons, which lower a real edge and so take back part of that error. In our tests on five, that gap lay from 1.5 eV under the measured edge of absorption to 0.3 above it.", "The remaining notes are on the crystal's structure and ground state.", "The gap of a halide in r²SCAN+rVV10 is typically 25 to 35% too narrow, by our tests.", "With spin–orbit coupling a gap in r²SCAN+rVV10 is usually too narrow, so it needn't be nearer the real one than the gap without."], "values": {"refractive_index_at_long_wavelengths": 1.85, "electronic_permittivity": 3.42, "refractive_index_at_589_nm": 1.9, "abbe_number": 25, "onset_of_direct_absorption_at_1_per_μm_eV": 4.48, "onset_above_band_gap_eV": 0.03, "onset_of_direct_absorption_at_10_per_μm_eV": 5.67, "direct_absorption_at_589_nm_per_μm": 0, "efficiency_of_an_ideal_solar_cell_0.5_μm_thick_by_direct_absorption_percent": 0.0}, "measured": ["The measured band gap is 5.9 eV, at 300 K, taken here to be of the form with space group Fm-3m (quoted by Mishra and Makov, Materials, 2022).", "The measured optical gap is 5.6 eV, at an unstated temperature, from the lowest absorption peak, taken here to be of the form with space group Fm-3m (quoted by Onishi and Fu, arXiv:2406.06783, 2024).", "The measured electronic permittivity is 3.01, at room temperature (quoted by Li, Journal of Physical and Chemical Reference Data, 1976).", "The measured refractive index is 1.774, for light of 589 nm (quoted by Li, Journal of Physical and Chemical Reference Data, 1976).", "A measured gap includes the effects of vibrations and of spin–orbit coupling, which usually narrow it, and an optical one is lower again by the exciton's binding. Where the gap is indirect, a value that isn't said to be direct or indirect may be the lowest direct gap.", "A measured optical gap includes the effect of vibrations, which usually narrow it, by as much as 1 eV in the widest gaps. The exciton's binding lowers it too, and only some calculations include that. It can lie above a calculated one where the gap is indirect or forbidden, or where it is read from a Tauc plot, which depends on the kind of transition that is assumed.", "An index that is measured with visible or near-infrared light lies above its long-wavelength limit, and the more so the nearer the light is to the gap.", "Measured: electronic permittivity 2.91 (NaCl structure, square of refractive index).", "Measured: electronic permittivity 2.91 (rock-salt, square of optical refractive index).", "Measured: electronic permittivity 2.91 (NaCl type).", "Measured: refractive index 1.775 (NaCl type, at 589 nm, 291 K).", "Measured: refractive index 1.85 (298 K, Tl-activated).", "Measured: refractive index 1.775 (undoped)."], "structure": {"cell": {"a": 6.396}, "sites": [["Na", "4a", 0, 0, 0], ["I", "4b", 0.5, 0.5, 0.5]], "relaxed_in": "r²SCAN+rVV10", "starting_structure": "a measured one from the Crystallography Open Database"}, "ground_state": {"method": "r²SCAN+rVV10", "program": "dft", "energy_above_hull_meV_per_atom": 0, "magnetic_order": "none"}, "notes_on_the_results": {"notes": ["Every transition is moved up by 0.24 eV, which without the coupling would make the least direct gap 4.78 eV, as in HSE06. The coupling narrows r²SCAN's least direct gap by 0.33 eV, to 4.21 eV, which the shift makes 4.45 eV. It narrows r²SCAN's band gap by 0.33 eV, and the same change turns the 4.78 eV in HSE06 into 4.45 eV.", "Up to 11 eV, the mean ε₂, smoothed, has peaks of 8.5 at 6.9 eV and 6.6 at 8.7 eV.", "Without the coupling, by the same functional and shift, absorption would reach 1 per μm at 4.78 eV, which is at its band gap of 4.78 eV; the index at 589 nm would be 1.89; the Abbe number would be 25.3; a film's efficiency would be 0.0%.", "The remaining notes are on the crystal's structure and ground state.", "The paper that quotes that gap has it only as the heading of a column, which also lists two silver halides' gaps at about the values that optical absorption gives at 4.2 K (Joesten, thesis, 1966)."]}, "run_times": {"this_property": ["r²SCAN single point, 2 runs (2 atoms): 3 s (5×5×5 k-mesh) and 4 s (8×8×8 k-mesh) on 4 vCPUs (AMD EPYC).", "r²SCAN single point with band energies, 2 runs (2 atoms, 5×5×5 k-mesh): 3 s (bands at 47 k-points) and 4 s (bands at 2 k-points) on 4 vCPUs (AMD EPYC).", "HSE06 single point (2 atoms, 4×4×4 k-mesh): 5 s on 16 vCPUs (AMD EPYC).", "r²SCAN+SOC single point with band energies (2 atoms, 5×5×5 k-mesh, with a search for the band edges over many further k-points): 5 s on 4 vCPUs (AMD EPYC).", "r²SCAN+SOC single point with independent-particle optics (2 atoms, 6×6×6 k-mesh, 36×36×36 k-mesh for the optics, 26 empty bands): 1.8 min on 16 vCPUs (AMD EPYC).", "r²SCAN single point with independent-particle optics, 2 runs (2 atoms, 6×6×6 k-mesh, 13 empty bands): 5 s and 42 s (36×36×36 k-mesh for the optics) on 4 vCPUs (AMD EPYC).", "Together these used 35 vCPU-minutes."]}}